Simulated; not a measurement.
{"formula": "Ba2Ag(BO3)2", "space_group": "C2/m", "property": "effective masses", "method": {"name": "r²SCAN without spin–orbit coupling or phonons, as the bare bands' conductivity masses, averaged over each edge's carriers at 300 K", "program": "The DFT code and BoltzTraP2 26.3.1", "known_error": "We have no test on magnets, whose masses depend strongly on the functional."}, "notes": ["A carrier's mass is the harmonic mean over directions.", "The distance to the next band is the least at one k-point, among the states within 0.1 eV of the edge.", "The moments are held in their order, which a real crystal may have lost at 300 K. Another order, even of nearly the same energy, can halve or double a heavy mass.", "Values are capped at 50 mₑ. A heavier mass is only rough, and the interpolation's noise can make it far too light.", "The remaining notes are on the crystal's structure and ground state.", "r²SCAN can choose the wrong magnetic order, or give one to a crystal that really has none."], "caution": "Some of these results are doubtful; see the notes after them.", "structure": {"cell": {"a": 10.589, "b": 5.175, "c": 6.362, "beta": 115.42}, "sites": [["Ag", "2a", 0, 0, 0], ["Ba", "4i", 0.1963, 0, 0.7003], ["B", "4i", 0.481, 0, 0.2366], ["O", "4i", 0.3405, 0, 0.1606], ["O", "8j", 0.0594, 0.2729, 0.2813]], "relaxed_in": "r²SCAN", "starting_structure": "a calculated one from the Open Quantum Materials Database"}, "values": {"electron_mass_mₑ": 1.0, "electron_masses_by_direction_mₑ": {"along b": 0.35, "along c": 9.3, "normal to the bc plane": "over 50"}, "electron_density_of_states_mass_mₑ": 5.4, "effective_density_of_conduction_states_at_300_K_per_cm3": 3.2e+20, "distance_to_the_next_conduction_band_of_its_spin_eV": 3.66, "hole_mass_mₑ": 0.83, "hole_masses_by_direction_mₑ": {"along b": 0.28, "at 2° from c": 14, "at 2° from the normal to the bc plane": "over 50"}, "hole_density_of_states_mass_mₑ": 4.3, "effective_density_of_valence_states_at_300_K_per_cm3": 2.2e+20, "distance_to_the_next_valence_band_of_its_spin_eV": 0.61}, "ground_state": {"method": "r²SCAN", "program": "dft", "energy_above_hull_meV_per_atom": 0, "magnetic_order": "antiferromagnetic"}, "notes_on_the_results": {"notes": ["Electrons: 0.35 mₑ along b, 9.29 along c and 580 normal to the bc plane, with a harmonic mean of 1.00. Their density-of-states mass, with all bands and valleys, is 5.42 mₑ. At the edge's own wavevector, the next band of its spin lies 4.58 eV higher. Among the states within 0.1 eV of the edge, that vertical distance falls to about 3.66 eV.", "Holes: 0.28 mₑ along b, 13.7 at 2° from c and 140 at 2° from the normal to the bc plane, with a harmonic mean of 0.83. Their density-of-states mass, with all bands and valleys, is 4.26 mₑ. At the edge's own wavevector, the next band of its spin lies 0.82 eV lower. Among the states within 0.1 eV of the edge, that vertical distance falls to about 0.61 eV.", "The gap of these bands, 0.59 eV, is well under HSE06's, 1.97, so a light band's mass is probably too light.", "The magnetic cell is twice as large as the crystal's primitive cell. That folds the bands, so the next band can be the same one, brought from another wavevector.", "The remaining notes are on the crystal's structure and ground state.", "Without a U, the gap in r²SCAN of a compound with moments on an open d shell can be several times too narrow."]}, "run_times": {"this_property": ["r²SCAN single point with band energies, 5 runs (22 atoms, 126 k-points, spin-polarised): from 30 s (bands at 85 k-points) to 65 s (bands at 320 k-points) on 16 vCPUs (AMD EPYC), summing to 4.0 min.", "BoltzTraP2, band interpolation and Boltzmann transport (22 atoms, 4 bands, 602 irreducible k-points): 6 s on 4 vCPUs (Intel Xeon).", "Together these used 64 vCPU-minutes."]}}